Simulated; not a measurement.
{"formula": "CePt2Al2", "space_group": "P4/nmm", "property": "relaxed structure and formation energy", "method": {"name": "r²SCAN", "program": "our DFT code", "known_error": "On alloys and other crystals with few anions or none in our tests, it missed measured formation enthalpies by 0.05 eV per atom and volumes by 1.5% on average. Its competing phases and elements may have used any of our builds. Put on one zero, their energies agreed within 0.13 meV per atom in nine of ten, but about one magnetic run in fifty ended in another state."}, "notes": ["A learned potential took the relaxation's first steps, and DFT finished it. No distortion of lower symmetry was looked for, except any that an order of spins or orbitals brings, so the crystal may be unstable against one.", "The values with spin–orbit coupling rest on a further run, with no atom moved and the spins started along c. All the others leave it out. In our tests on six compounds, our DFT code and VASP differed by 0.01 eV per atom on average in the coupling's effect on the formation energy.", "The hull is built from a list of measured and predicted phases of these elements, in the same method. Most of those were relaxed by a learned potential and then loosely by DFT, which in a few left the potential's cell as it was.", "In our tests the cohesive energies of 22 transition metals missed by 0.4 eV per atom on average, and a compound carries its elements' errors in proportion.", "The states at the Fermi level are averaged over about 0.1 eV.", "A label such as Pt1 counts that element's sites, in the structure's order.", "The formation energy is relative to fcc Ce, fcc Pt and fcc Al.", "r²SCAN leaves the 4f electron of trivalent Ce at the Fermi level, which can make an insulator a metal. A partly filled 4f shell has several states in r²SCAN, and a calculation can end in one that is up to 0.1 eV per atom above the lowest.", "r²SCAN can give a metal moments that are too large, or that the real one lacks, and can choose the wrong order.", "The moment on Ce is the spin alone, without the orbital moment, which opposes the spin and is usually larger."], "values": {"formation_energy_eV_per_atom": -1.172, "energy_above_hull_meV_per_atom": 0, "cohesive_energy_eV_per_atom": 5.68, "band_gap_eV": 0.0, "states_at_fermi_level_per_eV_per_atom": 0.78, "unenhanced_sommerfeld_coefficient_mJ_per_K2_per_mol_of_atoms": 1.83, "density_g_per_cm3": 10.2, "volume_Å3_per_atom": 19.03, "magnetic_order": "antiferromagnetic", "kind_of_order_is_decided_in_this_method": true, "net_moment_μB_per_formula_unit": 0.0, "formation_energy_with_spin_orbit_eV_per_atom": -1.16, "band_gap_with_spin_orbit_eV": 0.0, "states_at_fermi_level_with_spin_orbit_per_eV_per_atom": 0.77, "dimensions_of_bonding": 3, "is_polar": false, "nearest_neighbours_Å": {"Pt–Al": 2.48, "Ce–Pt": 3.26}, "neighbours": {"Ce": "8 Pt (4 at 3.26 and 4 at 3.36 Å) and 8 Al (4 at 3.30 and 4 at 3.35 Å)", "Pt1": "4 Al at 2.51 Å, 4 Pt at 3.04 Å and 4 Ce at 3.36 Å [distorted cuboctahedron]", "Pt2": "5 Al (1 at 2.48 and 4 at 2.55 Å) and 4 Ce at 3.26 Å", "Al1": "4 Pt at 2.55 Å, 4 Al at 3.04 Å and 4 Ce at 3.35 Å [distorted cuboctahedron]", "Al2": "5 Pt (1 at 2.48 and 4 at 2.51 Å) and 4 Ce at 3.30 Å"}, "lowest_mixture_of_other_formulas": [{"formula": "Ce3Pt4Al4", "space_group": "Immm", "share_of_atoms": 0.44, "formation_energy_eV_per_atom": -1.161, "structure_is_from": "Alexandria"}, {"formula": "CePt3Al2", "space_group": "P-3m1", "share_of_atoms": 0.32, "formation_energy_eV_per_atom": -1.174, "structure_is_from": "our own calculations"}, {"formula": "CePt3Al5", "space_group": "Pnma", "share_of_atoms": 0.24, "formation_energy_eV_per_atom": -1.1, "structure_is_from": "the Materials Project"}], "energy_above_that_mixture_meV_per_atom": -21}, "structure": {"origin_choice": 2, "cell": {"a": 4.296, "c": 10.31}, "sites": [["Ce", "2c", 0.25, 0.25, 0.251], ["Pt", "2a", 0.75, 0.25, 0], ["Pt", "2c", 0.25, 0.25, 0.6332], ["Al", "2b", 0.75, 0.25, 0.5], ["Al", "2c", 0.25, 0.25, 0.8739]], "relaxed_in": "r²SCAN", "before_relaxation": {"source": "a calculated one from the Open Quantum Materials Database", "space_group": "P4/nmm", "origin_choice": 2, "cell": {"a": 4.39, "c": 10.184}, "sites": [["Ce", "2c", 0.25, 0.25, 0.2476], ["Pt", "2a", 0.75, 0.25, 0], ["Pt", "2c", 0.25, 0.25, 0.6299], ["Al", "2b", 0.75, 0.25, 0.5], ["Al", "2c", 0.25, 0.25, 0.8749]]}}, "notes_on_the_results": {"notes": ["The CePt₃Al₂ in the mixture lies 28 meV per atom below a measured form, which is in space group P6/mmm (COD 1540902).", "Learned potentials relaxed some other structures of this formula and put them higher, and DFT didn't calculate them. The nearest is in space group P2_1/m, and is estimated to lie about 75 meV per atom higher.", "The relaxed crystal is itself among the listed phases, one built by analogy."]}, "run_times": {"relaxation_and_ground_state": ["The learned potential PET-MAD, first guess at the structure, which DFT may not use (10 atoms): 12 s on 4 vCPUs (AMD EPYC).", "Our DFT code, r²SCAN single point, 5 runs (10 atoms): from 13 s (192 k-points, light settings) to 62 s (192 k-points, spin-polarised, light settings) on 4 vCPUs (Intel Xeon), summing to 2.8 min.", "Our DFT code, r²SCAN single point, 9 runs (spin-polarised): from 14 s (10 atoms, 486 k-points) to 60 s (20 atoms, 256 k-points) on 16 vCPUs, summing to 4.7 min.", "Our DFT code, r²SCAN relaxation, 5 runs (spin-polarised): from 21 s (10 atoms, 196 k-points, 7 steps) to 1.8 min (20 atoms, 256 k-points, 5 steps) on 16 vCPUs (Intel Xeon), summing to 4.6 min.", "Our DFT code, r²SCAN single point with band energies (20 atoms, 256 k-points, bands at 191 k-points, spin-polarised): 3.1 min on 16 vCPUs (Intel Xeon).", "Our DFT code, r²SCAN single point with density of states (20 atoms, 72 k-points, 576-point k-mesh for the density of states, spin-polarised): 64 s on 16 vCPUs (Intel Xeon).", "Our DFT code, r²SCAN+SOC single point with density of states (20 atoms, 72 k-points, 576-point k-mesh for the density of states): 88 s on 16 vCPUs (AMD EPYC).", "Together these used 4.2 vCPU-hours."]}}